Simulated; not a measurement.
{"formula": "BaUTe4", "space_group": "C2/m", "property": "electric field gradients and quadrupole couplings", "method": {"name": "r²SCAN+rVV10", "program": "dft", "known_error": "In our tests on 74 crystals, none a known magnet or with a U, 83 quadrupole couplings lay typically 10% from the measured ones, but small ones can be far off, and in four salts with nearly degenerate d orbitals Fe's Mössbauer splittings were mostly 1.6 to 3 times too large."}, "notes": ["The gradients are for atoms at rest. Vzz is the tensor's principal value of largest size. A coupling is the size of eQVzz/h, for the isotope's tabulated quadrupole moment Q (Stone, IAEA, INDC(NDS)-0833, 2021). A site's number counts its element's sites in the structure's order.", "Spin–orbit coupling is left out, which can move the gradients at and beside U and Te. In our tests it moved some heavy elements' by next to nothing, and Bi's in Bi₂Se₃ by over half.", "The gradients are those of the magnetic state, whose order, uneven filling of the orbitals or slight distortion can give a site a gradient or an asymmetry that the structure's symmetry forbids. Where it makes a site's atoms differ, the largest is given. An NQR line leaves out the hyperfine field of that order, which would split it.", "The remaining notes are on the crystal's structure and ground state.", "A partly filled 5f shell has several states in r²SCAN, and a calculation can end in one that is up to 0.1 eV per atom above the lowest, with another gap and another ranking of the magnetic orders. In our tests, r²SCAN's volumes for metals with moments on uranium ran from 4% too small to 7% too large.", "DFT can miss strong correlation in the 5f bands of uranium, so the real states at the Fermi level may be quite different.", "r²SCAN+rVV10 can give a metal moments that are too large, or that the real one lacks, and can choose the wrong order."], "caution": "Some of these results are doubtful; see the notes after them.", "structure": {"cell": {"a": 16.161, "b": 6.309, "c": 10.456, "beta": 128.88}, "sites": [["Ba", "4i", 0.1014, 0, 0.3057], ["U", "4i", 0.3604, 0, 0.2242], ["Te", "4i", 0.0988, 0, 0.6534], ["Te", "4i", 0.3882, 0, 0.552], ["Te", "8j", 0.1422, 0.2493, 0.0426]], "relaxed_in": "r²SCAN+rVV10", "starting_structure": "a calculated one from the Materials Project"}, "values": {"sites": {"Ba": {"Vzz_1e21_V_per_m2": -3.55, "asymmetry": 0.97, "isotope": "137Ba", "quadrupole_coupling_size_MHz": 20.2, "highest_NQR_line_MHz": 11.6}, "U": {"Vzz_1e21_V_per_m2": null}, "Te1": {"Vzz_1e21_V_per_m2": 66.4, "asymmetry": 0.26}, "Te2": {"Vzz_1e21_V_per_m2": -10.7, "asymmetry": 0.04}, "Te3": {"Vzz_1e21_V_per_m2": 52.8, "asymmetry": 0.1}}}, "ground_state": {"method": "r²SCAN+rVV10", "program": "dft", "energy_above_hull_meV_per_atom": 0, "magnetic_order": "ferromagnetic", "kind_of_order_is_decided_in_this_method": false}, "notes_on_the_results": {"notes": ["In 10²¹ V/m², Vzz comes out as +4.69 (asymmetry 0.59) at U. That isn't given as a value, since the f shell may be partly filled, and this calculation can't be relied on for which of its orbitals are filled.", "At Te1, Te2 and Te3, a coarser mesh of k-points may change the gradient by up to a quarter, or by 0.04 × 10²¹ V/m² where it is small.", "Where the asymmetry is near 1, Vzz's sign and axis say little.", "The remaining notes are on the crystal's structure and ground state.", "The ground state's moments on uranium are the spins alone, without the orbital moments that spin–orbit coupling brings. The real moments on uranium, and their order, may be quite different, and in many such metals they vanish.", "The magnetic order is undecided, since the lowest states are too close to rank with confidence.", "Spin–orbit coupling takes the ground state's density of states at the Fermi level from 0.44 to 0.23 per eV per atom."]}, "run_times": {"this_property": ["r²SCAN+rVV10 single point with electric field gradients, with its SCF unconverged, 2 runs (12 atoms, 450 k-points, spin-polarised): 9.8 to 23 min each on 16 vCPUs (AMD EPYC).", "r²SCAN+rVV10 single point with electric field gradients (12 atoms, 450 k-points, spin-polarised): 13 min on 32 vCPUs (AMD EPYC).", "r²SCAN+rVV10 single point with electric field gradients (12 atoms, 240 k-points, spin-polarised): 13 min on 16 vCPUs (AMD EPYC).", "Together these used 19 vCPU-hours."]}}